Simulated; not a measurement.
{"formula": "YSbSe3", "space_group": "P2_1/m", "property": "point defect", "of": {"defect": "Dy on Y's site"}, "method": {"name": "HSE06 supercell at one k-point, with the atoms held where r²SCAN+rVV10 left them after a search in PBEsol, and corrected for its size, with the 4f electrons of Dy held in the core, as many as Dy³⁺ has", "program": "VASP 6.6.1, with our DFT code for the band gap and the permittivities, and pydefect 0.10.1 for the correction", "known_error": "This sort of defect wasn't checked systematically, but donors' levels deeper than 0.1 eV were 0.3 eV from measured ones on average, and anion vacancies' 0.5 eV; any level at which the 4f shell of Dy gains or loses an electron is missing, and so is any charge that needs one."}, "notes": ["Charges from +2 to −2 were calculated, in a supercell of 50 atoms whose images lie 10.9 Å apart. There, at one mean-value k-point, away from Γ, VASP relaxed 17 defect structures with PBEsol, and then, with r²SCAN+rVV10, the best at each charge that the defect held. A relaxation stops, often at its first step in the second functional, once it is predicted to gain under 4 meV more in the first or 8 meV in the second, and that gain is counted. One that runs out of steps may have up to 50 meV left. The size correction (after Kumagai and Oba) uses a static permittivity of 8 to 28 by axis.", "The 4f electrons of Dy are held in the core, so any band edge, level or trapping that they would bring is left out.", "An electron that might trap itself beside it wasn't sought. Only the nearest neighbours are listed, so longer bonds may be left out.", "The remaining notes are on the crystal's structure and ground state.", "Without spin–orbit coupling, a narrow gap in r²SCAN+rVV10 of a compound of Sb, Te, Hg or Tl can be too wide as well as too narrow."], "structure": {"cell": {"a": 7.237, "b": 4.044, "c": 9.69, "beta": 90.37}, "sites": [["Y", "2e", 0.0745, 0.25, 0.1839], ["Sb", "2e", 0.4128, 0.25, 0.7979], ["Se", "2e", 0.1, 0.25, 0.6569], ["Se", "2e", 0.4211, 0.25, 0.3424], ["Se", "2e", 0.7718, 0.25, 0.9921]], "relaxed_in": "r²SCAN+rVV10", "starting_structure": "a calculated one from the Alexandria database"}, "values": {"host_band_gap_eV": 1.33, "stable_charges": [0], "transition_levels": []}, "ground_state": {"method": "r²SCAN+rVV10", "program": "our DFT code", "energy_above_hull_meV_per_atom": 30, "magnetic_order": "none"}, "notes_on_the_results": {"notes": ["VASP then ran HSE06 on one of the defect's structures and on the perfect cell, with the atoms held. Those are the states that were stable in r²SCAN or might become so, and the hybrid hasn't tested any other charge. The valence-band top is the perfect cell's highest level, moved by r²SCAN's step from its k-point to the true top, and the gap of 1.3 eV is HSE06's by our DFT code. These values leave out spin–orbit coupling, which narrows the ground state's gap by 0.05 eV.", "The defect is neutral at every Fermi level, with no level found in the gap. No positive state was found to be stable in the gap. No negative state was found to be stable in the gap.", "Counting from the valence-band top, the study from r²SCAN+rVV10's energies, in the same gap, has no level in the gap.", "At a charge of 0, it has 6 Se at 2.83 to 2.92 Å, where Y had 6 Se at 2.84 to 2.93 Å."]}, "run_times": {"this_property": ["Our DFT code, r²SCAN single point, 2 runs (10 atoms): 13 s (36 k-points) and 20 s (140 k-points) on 4 vCPUs (AMD EPYC).", "Our DFT code, r²SCAN single point with band energies (10 atoms, 36 k-points, bands at 86 k-points): 12 s on 16 vCPUs (AMD EPYC).", "Our DFT code, r²SCAN single point with band energies, 2 runs (10 atoms, 36 k-points): 12 s (bands at 22 k-points) and 22 s (bands at 29 k-points) on 4 vCPUs (AMD EPYC).", "Our DFT code, HSE06 single point with band energies (10 atoms, 72 k-points, bands at 3 k-points): 4.0 min on 16 vCPUs (Intel Xeon).", "Our DFT code, r²SCAN single point with band energies (10 atoms, 72 k-points, bands at 4 k-points): 11 s on 4 vCPUs (Intel Xeon 6975P-C).", "Our DFT code, r²SCAN DFPT Γ-point phonons, permittivity and Born charges with their ground state (10 atoms, 96 k-points, further k-points of its own for the field's response): 68 s on 16 vCPUs (AMD EPYC).", "pydefect, finite-size charge corrections, 14 runs: 2 to 4 s each on 4 vCPUs, summing to 30 s.", "Its runs, timed or not, include those on the perfect crystal, and the semilocal search for the defect's structures."]}}